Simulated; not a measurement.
{"formula": "CuNi2S4", "space_group": "Cmmm", "property": "Bader charges", "method": {"name": "r²SCAN, with Bader's analysis of the density", "program": "our DFT code", "known_error": "In our tests on over 100 crystals, our DFT code's and VASP's mean charges of an element differed by 0.01 e in the median, and by about 0.3 e at most, in perchlorates, where our DFT code's match a calculation with all the electrons."}, "notes": ["Sites are numbered by element in the order of the structure's list, and are given only where an element's atoms differ by 0.05 e or more.", "A Bader charge is not an oxidation state: in a salt it's usually smaller, and in an alloy it also counts how the atoms share the space.", "Our own script averages the atoms' charges, and gives any maximum of the density on a bond between two like atoms of a non-metal or metalloid to those atoms.", "Electrons between the atoms, as in an electride, count as an atom's unless the density has a maximum there.", "The remaining notes are on the crystal's structure and ground state.", "Without a U, r²SCAN can turn an insulating sulfide or selenide with moments into a metal, as r²SCAN did GaV₄S₈ in our tests, though most such metals had no gap in HSE06 either."], "caution": "The crystal's structure or ground state is in some doubt; see the notes after the results.", "structure": {"cell": {"a": 6.58, "b": 9.869, "c": 6.712}, "sites": [["Cu", "4i", 0, 0.3541, 0], ["Ni", "4f", 0.25, 0.25, 0.5], ["Ni", "4k", 0, 0, 0.2537], ["S", "4g", 0.2317, 0, 0], ["S", "4h", 0.2344, 0, 0.5], ["S", "8n", 0, 0.2299, 0.2773]], "relaxed_in": "r²SCAN", "starting_structure": "a calculated one, made by putting other elements into a structure from the Materials Project or the Crystallography Open Database and relaxing it with the learned potential PET-OMat"}, "values": {"mean_charges_e": {"Cu": 0.61, "Ni": 0.75, "S": -0.53}, "charges_of_unlike_sites_e": {"S1": -0.61, "S2": -0.46, "S3": -0.52}, "mean_basin_volumes_Å3": {"Cu": 12.9, "Ni": 9.4, "S": 19.3}}, "ground_state": {"method": "r²SCAN", "program": "our DFT code", "energy_above_hull_meV_per_atom": 21, "magnetic_order": "antiferromagnetic"}, "notes_on_the_results": {"notes": ["The remaining notes are on the crystal's structure and ground state.", "The crystal lies 21 meV per atom above another structure of this formula, one built by analogy with a form of CuCo₂S₄, in space group Fd-3m.", "DFT often gives a metal weak moments that the real one lacks, so this one's may not be real."]}, "run_times": {"this_property": ["Our DFT code, r²SCAN single point with Bader charges (28 atoms, 256 k-points, spin-polarised): 3.0 min on 16 vCPUs (Intel Xeon)."]}}